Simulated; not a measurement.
{"material": "Al0.83Sc0.17N with Y on 4.17% of the cation sites, stress-free", "wanted": "its permittivity, stiffness and piezoelectric constants", "series": ["Wurtzites with 2 Y on cation sites, in a cell of 48 formula units, stress-free: the host changes", "Al0.83Sc0.17N with 2 X on cation sites, in a cell of 48 formula units, stress-free: the element X changes", "Al0.83Sc0.17N with n Y on cation sites, in a cell of 48 formula units, stress-free: the number n changes"], "method": "Plane-wave PAW DFT in our DFT code, at 0 K, in a neutral periodic cell of 48 formula units, Al38Sc8Y2N48, with a smooth cutoff centred at 570 eV (510 in HSE06). Structures were searched with the learned potential PET-MAD, and relaxed on the forces of r²SCAN+rVV10. The cations are in one fixed quasi-random arrangement. The cell's a and c are relaxed, and it keeps its hexagonal shape. Values in r²SCAN, PBEsol, LDA and HSE06 are each relaxed again in that functional, on its own lattice. Gaps are between the last filled and the first empty level on four k-points that include Γ, after a search for lower electronic states. Optical permittivities and Born charges are by perturbation theory, on k-points that our DFT code refines. The ions' harmonic response, the stiffness and the Berry phases are by finite differences on the k-point (¼, ¼, ¼), and in HSE06 on those four points.", "definitions": "Permittivities are relative and at fixed strain, stiffnesses are at fixed field, and piezoelectric constants are the proper ones. All are those of one domain, with no part from moving walls, hopping defects or a change of phase. Axis 3 is c, from a cation to the anion that it bonds along c, and the tensors are averaged about it. d33f = e33/C33 and e31f = e31 − e33·C13/C33 are a clamped film's, kt² = e33²/(e33² + ε₀·ε33·C33), and the sound speed is the longitudinal one at open circuit. The effective polar frequency is that at which one vibration with all the Born charges' strength would give the ions' part of the permittivity. The shifts are means along axis 3, for a field or a strain along it, and linearity is tested only there. Coordinations are Hoppe's effective ones.", "known_errors": ["Mean errors of r²SCAN+rVV10 against measurements at room temperature, with marks that were set beforehand: undoped wurtzites' stiffness, 5% on 15 values (mark 10%); undoped wurtzites' piezoelectric constants, 17% on 6 values (mark 20%); undoped wurtzites' static permittivity, 8% on 5 values (mark 15%); AlScN's stiffness, 5% on 14 values (mark 10%) and 8% on 6 changes with doping (mark 50%); AlScN's piezoelectric constants e, 10% on 11 values (mark 20%) and 22% on 2 changes with doping (mark 50%); AlScN's piezoelectric constants d, 13% on 7 values (mark 30%); d33 in wurtzite alloys other than AlScN, 57% on 4 values (mark 30%), which misses; their gain in d33, 37% on 6 changes with doping (mark 50%); AlN alloys' coupling, 36% on 7 values (mark 30%) and 65% on 2 changes with doping (mark 50%), which misses; AlN alloys' sound speed, 6% on 5 values (mark 7%) and 20% on 3 changes with doping (mark 50%); AlN alloys' static permittivity, 19% on 8 values (mark 20%); wurtzites' optical permittivity, 12% on 11 values (mark 10%) and 37% on 5 changes with doping (mark 50%), which misses.", "For AlN and its alloys alone, the sizes were off by these amounts: static permittivity −35 to +15% (9 values); constants e −13 to +24% (14 values); constants d −22 to +28% (9 values); coupling −4 to +94% (7 values); stiffness −16 to +14% (19 values); optical permittivity −6 to −3% (3 values).", "Most alloys' measured values are films' or resonators', and laboratories differ by up to about half, so that error may not all be the method's. Strained films, GaN's piezoelectric constants and hosts other than AlN, GaN and ZnO weren't checked against measurements.", "Against denser k-meshes, in three alloys, the semilocal permittivities, stiffnesses and e33 moved by 0.2% at most, and the shears' e by under 2%.", "In 8 polar cells VASP, along our DFT code's patterns of shifts, differed on average by 12.6% in the ions' part of ε33, 1.2% in e33 and 0.3% in C33.", "In 12 nitride alloys, the standard deviation between two or three quasi-random arrangements was 0 to 8% in e33, 1 to 12% in d33f and 0 to 5% in ε33."], "phases": {"wurtzite": {"static_permittivity_33": {"r²SCAN+rVV10": 11.25, "r²SCAN": 11.28, "PBEsol": 12.03, "LDA": 11.78, "HSE06": 11.18}, "static_permittivity_11": {"r²SCAN+rVV10": 8.98, "r²SCAN": 9.01, "PBEsol": 9.51, "LDA": 9.32, "HSE06": 8.83}, "optical_permittivity_33": {"r²SCAN+rVV10": 4.9, "r²SCAN": 4.88, "PBEsol": 5.36, "LDA": 5.29, "HSE06": 4.72}, "optical_permittivity_11": {"r²SCAN+rVV10": 4.74, "r²SCAN": 4.72, "PBEsol": 5.15, "LDA": 5.08, "HSE06": 4.56}, "e33_C_per_m2": {"r²SCAN+rVV10": 1.96, "r²SCAN": 1.89, "PBEsol": 2.06, "LDA": 2.16, "HSE06": 1.99}, "e31_C_per_m2": {"r²SCAN+rVV10": -0.69, "r²SCAN": -0.66, "PBEsol": -0.72, "LDA": -0.75, "HSE06": -0.69}, "e15_C_per_m2": {"r²SCAN+rVV10": -0.32, "r²SCAN": -0.31, "PBEsol": -0.33, "LDA": -0.35, "HSE06": -0.31}, "d33_pm_per_V": {"r²SCAN+rVV10": 11.2, "r²SCAN": 10.6, "PBEsol": 13.6, "LDA": 14.0, "HSE06": 11.5}, "d31_pm_per_V": {"r²SCAN+rVV10": -4.4, "r²SCAN": -4.2, "PBEsol": -5.3, "LDA": -5.5, "HSE06": -4.5}, "d15_pm_per_V": {"r²SCAN+rVV10": -3.2, "r²SCAN": -3.0, "PBEsol": -3.5, "LDA": -3.6, "HSE06": -3.0}, "d33f_pm_per_V": {"r²SCAN+rVV10": 7.16, "r²SCAN": 6.88, "PBEsol": 8.29, "LDA": 8.4, "HSE06": 7.34}, "e31f_C_per_m2": {"r²SCAN+rVV10": -1.59, "r²SCAN": -1.51, "PBEsol": -1.74, "LDA": -1.86, "HSE06": -1.61}, "thickness_coupling_kt2_percent": {"r²SCAN+rVV10": 12.3, "r²SCAN": 11.5, "PBEsol": 13.8, "LDA": 14.8, "HSE06": 12.8}, "C33_GPa": {"r²SCAN+rVV10": 274, "r²SCAN": 275, "PBEsol": 249, "LDA": 257, "HSE06": 271}, "C11_GPa": {"r²SCAN+rVV10": 331, "r²SCAN": 330, "PBEsol": 311, "LDA": 326, "HSE06": 333}, "C12_GPa": {"r²SCAN+rVV10": 145, "r²SCAN": 141, "PBEsol": 141, "LDA": 150, "HSE06": 144}, "C13_GPa": {"r²SCAN+rVV10": 126, "r²SCAN": 123, "PBEsol": 124, "LDA": 132, "HSE06": 126}, "C44_GPa": {"r²SCAN+rVV10": 102, "r²SCAN": 102, "PBEsol": 94, "LDA": 98, "HSE06": 103}, "sound_speed_along_c_km_per_s": {"r²SCAN+rVV10": 9.52, "r²SCAN": 9.52, "PBEsol": 9.17, "LDA": 9.26, "HSE06": 9.49}, "gap_eV": {"r²SCAN+rVV10": 4.08, "r²SCAN": 4.1, "PBEsol": 3.6, "LDA": 3.59, "HSE06": 4.98}, "lattice_constants_A": {"r²SCAN+rVV10": [3.208, 5.033], "r²SCAN": [3.212, 5.043], "PBEsol": [3.215, 5.028], "LDA": [3.19, 4.984], "HSE06": [3.21, 5.028]}, "what_explains_them_in_r²SCAN+rVV10": {"c_over_a": 1.569, "mean_u": 0.3876, "least_and_most_buckling_of_a_column_A": [0.28, 0.65], "volume_per_cation_site_A3": 22.43, "density_g_per_cm3": 3.447, "by_element": {"Al": {"coordination": 4.0, "bond_A": 1.903, "bader_charge_e": 2.49, "born_charge_11_33_e": [2.59, 2.71], "shift_against_N_pm_per_MV_per_cm": 0.24, "shift_against_N_pm_per_percent_of_strain": 0.94}, "Y": {"coordination": 4.0, "bond_A": 2.187, "bader_charge_e": 1.96, "born_charge_11_33_e": [3.18, 3.35], "shift_against_N_pm_per_MV_per_cm": 0.36, "shift_against_N_pm_per_percent_of_strain": 2.0}, "Sc": {"coordination": 3.9, "bond_A": 2.067, "bader_charge_e": 1.88, "born_charge_11_33_e": [3.01, 3.23], "shift_against_N_pm_per_MV_per_cm": 0.4, "shift_against_N_pm_per_percent_of_strain": 2.21}, "N": {"coordination": 3.8, "bond_A": 1.924, "bader_charge_e": -2.37, "born_charge_11_33_e": [-2.68, -2.82]}}, "largest_shear_stress_that_the_held_shape_leaves_GPa": 0.4, "effective_polar_frequency_11_33_per_cm": [624, 536], "ions'_part_of_the_permittivity_33": {"linear": 6.34, "between fields of ±1 MV/cm": 6.33}, "with_the_ions_clamped": {"e33_C_per_m2": -0.5, "C33_GPa": 400}, "ions'_part_of_e33_C_per_m2": {"linear": 2.46, "between strains of ±0.5%": 2.46}}}}, "changes": {"from": "AlN with Sc on 16.7% of the cation sites, stress-free", "the wurtzite phase's static permittivity along c": {"r²SCAN+rVV10": 0.33, "r²SCAN": 0.34, "PBEsol": 0.37, "LDA": 0.37, "HSE06": 0.32, "methods_agree_on_the_sign": "yes"}, "the wurtzite phase's e33, in C/m²": {"r²SCAN+rVV10": -0.03, "r²SCAN": -0.03, "PBEsol": -0.02, "LDA": -0.02, "HSE06": -0.02, "methods_agree_on_the_sign": "yes"}, "the wurtzite phase's d33 with its plane clamped, in pm/V": {"r²SCAN+rVV10": 0.18, "r²SCAN": 0.17, "PBEsol": 0.3, "LDA": 0.3, "HSE06": 0.23, "methods_agree_on_the_sign": "yes"}, "the wurtzite phase's thickness coupling kt², in %": {"r²SCAN+rVV10": -0.3, "r²SCAN": -0.3, "PBEsol": 0.0, "LDA": -0.1, "HSE06": -0.1, "methods_agree_on_the_sign": "too close to tell"}, "the wurtzite phase's C33, in GPa": {"r²SCAN+rVV10": -11, "r²SCAN": -12, "PBEsol": -11, "LDA": -12, "HSE06": -12, "methods_agree_on_the_sign": "yes"}}, "r²SCAN+rVV10_structure_of_the_wurtzite_phase": {"cell_A": [[9.625, 0.0, 0.0], [0.0, 11.114, 0.0], [0.0, 0.0, 10.065]], "fractional_positions": {"Al": "0.0024 0.0006 0.0007; 0.1658 0.2469 0.9995; 0.0018 0.1617 0.2501; 0.1646 0.4031 0.2502; 0.9969 0.9986 0.5003; 0.1609 0.2489 0.5012; 0.0003 0.1587 0.7499; 0.1676 0.4113 0.7536; 0.0053 0.4966 0.0005; 0.1689 0.7567 0.9948; 0.1656 0.9258 0.2476; 0.0020 0.5006 0.5090; 0.1609 0.7561 0.5100; 0.0024 0.6712 0.7533; 0.1648 0.9224 0.7540; 0.3308 0.0019 0.0027; 0.5002 0.2508 0.0031; 0.3335 0.1716 0.2486; 0.5016 0.4080 0.2505; 0.5043 0.2461 0.4979; 0.3319 0.1632 0.7515; 0.3307 0.4939 0.0096; 0.4971 0.7530 0.9972; 0.5024 0.9250 0.2510; 0.5067 0.7555 0.5054; 0.4971 0.9200 0.7504; 0.8338 0.2472 0.0043; 0.6654 0.1631 0.2537; 0.6709 0.9980 0.5028; 0.8343 0.2409 0.4998; 0.6665 0.1584 0.7465; 0.6623 0.5013 0.0055; 0.8352 0.7541 0.9926; 0.8322 0.9256 0.2524; 0.6670 0.5039 0.5015; 0.8333 0.7509 0.5113; 0.6664 0.6756 0.7527; 0.8389 0.9167 0.7480", "Y": "0.0021 0.6727 0.2459; 0.8327 0.4126 0.7443", "Sc": "0.3318 0.0020 0.4915; 0.4962 0.4096 0.7488; 0.3359 0.6728 0.2416; 0.3306 0.4953 0.4851; 0.3333 0.6660 0.7447; 0.6679 0.0001 0.9932; 0.8331 0.4089 0.2466; 0.6639 0.6760 0.2447", "N": "0.9995 0.0017 0.1907; 0.1653 0.2425 0.1888; 0.0004 0.1622 0.4400; 0.1471 0.4076 0.4375; 0.0024 0.9983 0.6896; 0.1635 0.2460 0.6934; 0.9993 0.1663 0.9409; 0.1684 0.4118 0.9432; 0.0137 0.4854 0.1844; 0.1774 0.7734 0.1780; 0.9987 0.6665 0.4660; 0.1512 0.9124 0.4357; 0.0217 0.5101 0.6964; 0.1567 0.7625 0.6985; 0.0024 0.6656 0.9483; 0.1670 0.9226 0.9425; 0.3345 0.0072 0.1986; 0.5028 0.2453 0.1925; 0.3314 0.1832 0.4369; 0.5175 0.4083 0.4405; 0.3302 0.0001 0.6982; 0.5004 0.2308 0.6854; 0.3344 0.1675 0.9433; 0.4971 0.4168 0.9562; 0.3313 0.4832 0.2036; 0.4989 0.7706 0.1821; 0.3328 0.6828 0.4567; 0.5141 0.9145 0.4396; 0.3220 0.4892 0.6882; 0.5106 0.7613 0.6928; 0.3326 0.6612 0.9584; 0.4853 0.9138 0.9380; 0.6663 0.0038 0.1996; 0.8330 0.2311 0.1919; 0.6679 0.1622 0.4425; 0.8342 0.4146 0.4669; 0.6677 0.9945 0.6972; 0.8340 0.2225 0.6845; 0.6663 0.1805 0.9350; 0.8324 0.4168 0.9686; 0.6536 0.4978 0.1915; 0.8253 0.7733 0.1768; 0.6697 0.6694 0.4518; 0.8340 0.9151 0.4453; 0.6522 0.5194 0.6877; 0.8349 0.7513 0.7004; 0.6657 0.6685 0.9452; 0.8487 0.9146 0.9339"}}, "run_times": ["one phase's search with PET-MAD, and its r²SCAN+rVV10 relaxations in our DFT code (96 atoms): 180 s on 4 vCPUs (AMD EPYC).", "one phase's search with PET-MAD, and its r²SCAN+rVV10 relaxations in our DFT code (96 atoms): 187 s on 8 vCPUs (AMD EPYC).", "r²SCAN+rVV10 relaxations and responses to fields and strains, for 1 phase, in our DFT code (96 atoms): 984 s on 8 vCPUs (AMD EPYC).", "the phases relaxed again in r²SCAN, in our DFT code, with steps from PET-MAD (96 atoms): 40 s on 4 vCPUs (AMD EPYC).", "r²SCAN relaxations and responses to fields and strains, for 1 phase, in our DFT code (96 atoms): 512 s on 8 vCPUs (AMD EPYC).", "the phases relaxed again in PBEsol, in our DFT code, with steps from PET-MAD (96 atoms): 34 s on 4 vCPUs (AMD EPYC).", "PBEsol relaxations and responses to fields and strains, for 1 phase, in our DFT code (96 atoms): 324 s on 8 vCPUs (AMD EPYC).", "the phases relaxed again in LDA, in our DFT code, with steps from PET-MAD (96 atoms): 42 s on 4 vCPUs (AMD EPYC).", "LDA relaxations and responses to fields and strains, for 1 phase, in our DFT code (96 atoms): 371 s on 8 vCPUs (AMD EPYC).", "HSE06 relaxations and responses to fields and strains, for 1 phase, in our DFT code (96 atoms): 148 s on one H200."]}